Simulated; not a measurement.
{"formula": "Ag2Se", "space_group": "Pnma", "property": "electronic permittivity and Born charges", "method": {"name": "HSE06 perturbation theory, with the ions held, on the structure from r²SCAN", "program": "dft", "known_error": "In our tests of HSE06 on 19 crystals without moments, the electronic permittivity was typically 2% from the measured one, and at worst 35% too low."}, "notes": ["The structure's stability wasn't tested in HSE06.", "The remaining notes are on the crystal's structure and ground state.", "r²SCAN puts Cu's and Ag's filled d levels too high, so such a compound's gap is typically 0.6 to 1.1 eV too narrow, and can close."], "caution": "Some of these results are doubtful; see the notes after them.", "values": {"electronic_permittivity": null, "refractive_index": null, "principal_refractive_indices": null, "birefringence": null, "reflectance_below_the_gap": null, "electronic_polarisability_Å3_per_formula_unit": null, "electronic_permittivity_tensor": null, "born_charges_e": null}, "structure": {"cell": {"a": 7.163, "b": 4.887, "c": 6.993}, "sites": [["Ag", "4c", 0.0763, 0.25, 0.2012], ["Ag", "4c", 0.3899, 0.25, 0.9292], ["Se", "4c", 0.2823, 0.25, 0.5307]], "relaxed_in": "r²SCAN", "starting_structure": "a calculated one from the Open Quantum Materials Database"}, "ground_state": {"method": "r²SCAN", "program": "dft", "energy_above_hull_meV_per_atom": 9, "magnetic_order": "none"}, "notes_on_the_results": {"notes": ["The numbers that follow are only as calculated, and are too unsure to count as results. The response to a field didn't converge with the k-points of our usual mesh, and no finer one was run.", "Electronic permittivity ε∞, with the ions held: 11.87 along a, 15.83 along b and 11.52 along c, with a mean of 13.07. Well below the gap and above the vibrations, the mean gives a refractive index of 3.616, and the birefringence is 0.584.", "Born charges in e, as means over directions: Ag1 +1.40 (principal values +1.01, +1.43 and +1.75), Ag2 +1.57 (principal values +1.30, +1.56 and +1.84), Se −2.96 (principal values −3.27, −3.20 and −2.42).", "Where the gap without exact exchange is narrow or closed, as it is here, HSE06's electronic permittivity can be far off.", "The remaining notes are on the crystal's structure and ground state.", "The crystal lies 9 meV per atom above another structure of this formula, a measured one (COD 2230972) in space group P2_12_12_1."]}, "run_times": {"this_property": ["HSE06 single point (12 atoms, 54 k-points): 31 s on 16 vCPUs (AMD EPYC).", "HSE06 DFPT permittivity and Born charges with their ground state (12 atoms, 54 k-points): 26 min on 32 vCPUs (AMD EPYC).", "Together these used 14 vCPU-hours."]}}